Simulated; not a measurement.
{"subject": "A step of wet etching: the Ta–O bond of TaO(OH)₂–OTaO(OH)₂, attacked in water by H₃O⁺ (hydrolysis), with 3 further water molecules", "context": "The cluster is a free molecule that stands for one site of Ta₂O₅, with no lattice to hold it. A metal starts with at most four neighbours here, fewer than it has in many solids, and so may react far more easily than its film. Its levels include its uptake of water, which is taken to be fast, so they aren't like for like with a nonmetal's. It can take up only the case's own few waters, which it shares with any second metal, so it may still have too few. The etchant is met in acid baths. Clusters and etchants are crossed systematically, so this needn't be a workable etch, and one step's rate isn't a film's etch rate.", "cluster_smiles": "[O]=[Ta]([OH])([OH])[O:2][Ta:1](=[O])([OH])[OH]", "etchant_smiles": "[OH3+:3]", "numbered_atoms": "1 is the centre, 2 leaves it, and 3 or an atom like it attacks. Protons on N, O, S and halogens are free to move, so the names are of the starting forms.", "total_charge": 1, "method": {"search": "A learned potential (OrbMol-v2), with a correction for the solvent that we fitted to DFT, searched at random for the complexes, intermediates and saddles, with protons passing directly or by way of the other molecules. It kept only paths on which the named etchant breaks the named bond, though a water may bind the centre too, and which leave the cluster's other bonds whole. So an attack by another of the molecules, on another bond or on a capping group may be faster. It also left out structures with a further bridge to a metal, which can be much lower. Most of that search ran on a quicker network that we taught to copy the potential, which then refined the lowest. A second search tried more of the waters on each metal, and other ways of sharing them and their protons, at the minima and saddles of the likelier paths, and a third did so again at those that then seemed to decide the barrier. DFT converged those that seemed clearly lower, and ωB97M-V chose among them. B3LYP-D4 binds each of a metal's ligands about 10 kJ/mol more weakly than ωB97M-V. That, and its liking for H₃O⁺, were then allowed for in choosing those forms, the paths and the side wells. All structures are closed shells, so no path by way of radicals, or of the solid's own electrons and holes, was searched.", "structures_and_vibrations": "B3LYP-D4 in PySCF, in a C-PCM continuum of water with SMD's radii (but at least 2 Å for metals), then converged the lowest candidates, followed each saddle downhill to both its ends by relaxations in short steps, and gave the vibrations, by differences of its forces. Its basis is def2-SVP on H to F, and def2-TZVP on heavier atoms without the main groups' f functions, with diffuse functions on N, chalcogens and halogens. Every structure, vibration and energy here is from DFT or beyond. ", "energies": "Final energies are single points by PySCF, in the def2-TZVPD basis with density fitting, in SMD's continuum of water at 25 °C, with SMD18's radii for Br and I and at least 2 Å for each metal. Elements past Kr have def2's scalar-relativistic core potentials, and there is no other relativity, no spin–orbit coupling and no counterpoise correction. The second continuum is C-PCM, with 1.2 times the van der Waals radii (1.32 Å for H, and at least 2.4 Å for metals) and no surface tensions. The values in a vacuum are on the same structures. There most ions with two or more negative charges don't bind their last electrons, which only the basis holds in. CCSD(T) is a composite estimate of its basis limit in a vacuum, with ωB97M-V's solvation energy added: Hartree–Fock in quadruple zeta, MP2's correlation extrapolated from triple and quadruple zeta (both by PySCF), and Psi4's DLPNO-CCSD(T) less its local MP2 in triple zeta, with its normal cut-offs, but for a tight one on pairs and looser ones on triples. The bases are jun-cc-pV(n+d)Z for H, B to F and Al to Cl, cc-pwCVnZ for the d block, and aug-cc-pwCVnZ less its highest diffuse shell for the heavier p block, with core potentials from Cu on. The d block's outer cores and the heavier p block's d shells are correlated, and other cores are frozen. On 14 small reactions of ours, the local approximation was 0.014 eV (0.6% of their mean size) from canonical CCSD(T) on average, and at most 0.04 eV (3%), and bound every complex a little too weakly.", "charges_and_bond_orders": "Charges, Wiberg's bond orders (both in intrinsic atomic orbitals) and frontier levels are ωB97M-V's in SMD. Atoms are numbered by their lines in that point's own structure, and angles are in degrees.", "free_energies": "A free energy adds to each method's energy the zero-point and thermal terms of a rigid rotor and harmonic oscillator, with Grimme's free-rotor entropy for soft modes, at 1 mol/L. Each state is the lowest arrangement that was found for it, with no symmetry number or entropy of conformers, so values are for one bond. Changes of conformer and of hydrogen bonds, the moves of protons away from an intermediate's centre or within the reactants' and products' complexes, and a metal's uptake of water are all taken to be fast.", "barriers_and_rates": "The barrier is the largest rise in free energy along the path, from the separate reactants, their complex, or any intermediate that is reached before that rise's top. B3LYP-D4, with estimated thermal terms, judges which minima off the path are so reached. But where such a minimum seemed deep enough to raise the barrier, and its way in lay within about 30 kJ/mol of that top, ωB97M-V at 25 °C settles it for all methods. Every method's barrier is along the path that is lowest by ωB97M-V, which needn't be its own lowest. Rates are Eyring's, with no tunnelling or recrossing. The continuum is that of pure water at 25 °C at every temperature, which is a rough stand-in for a hot or concentrated bath, and its own entropy is counted in the energy. Bringing molecules together costs a gas's entropy here, so a barrier from the separate reactants probably grows too fast with temperature, by roughly 15 kJ/mol in 100 K, and these rates give no reliable activation energy."}, "known_errors": "These calculations missed their check against measurements, in every method. On 31 measured rates of molecules in water, ωB97M-V's barriers are 13 kJ/mol (17%) off on average, which is over a hundredfold in rate. It orders 49 of 53 clearly different pairs of molecules' rates rightly, but its differences are about as far off as the measured ones are large. Against 19 etch rates of Si, Ge and their compounds, each taken as one site's barrier, it's 27 kJ/mol (30%) off, and orders only 16 of 21 clear pairs rightly, so it doesn't predict selectivities. Its 22 activation energies are 30 kJ/mol (51%) too low on average. No molecule tested an oxidation, fluoride's attack on Si, or any bond of Si or Ge but Si–O, and nothing tested HfO₂, ZrO₂, a low-k film or any III–V compound but AlN. For metals, ωB97M-V's barriers are 15 kJ/mol (29%) too low on average for eight exchanges on dissolved Al and Ga. Against nine etch rates of metals' oxides they are 44 (54%) too low, and order only 8 of 14 clear pairs rightly. Water's own path also runs in such a bath, so a barrier above water's doesn't mean that this etchant slows the step. In our own tests, three new searches in place of the one, with an earlier and less thorough way of following them up, moved 102 barriers by 4 kJ/mol (6%) on average, 13 of them by over 10, and by at most 26. Converging and vibrating the structures again in a triple-zeta basis on every atom moved 21 smaller cases' barriers by 1.2 kJ/mol (1.4%) on average, and by at most 4. The forces leave out the grid's response. Adding it, on a finer grid, moved 34 structures' free energies by 0.3 kJ/mol on average (0.4% of a typical barrier), and by at most 3.", "separate_reactants": {"about": "The zero of every level is the cluster alone at 1 mol/L, and the etchant together with its waters at 1 mol/L, each in the continuum. Its metal has taken up no more water there, so the other levels include any that it then binds.", "cluster": {"centre": "Ta6", "centre's_charge": 2.02, "centre's_neighbours": [{"atoms": "Ta6–O5", "group": "O(Ta), which leaves", "length_ang": 1.925, "bond_order": 0.86, "charge": -0.82, "hydrogen_bonds_accepted": 0}, {"atoms": "Ta6–O7", "group": "O", "length_ang": 1.758, "bond_order": 1.72, "charge": -0.82, "hydrogen_bonds_accepted": 0, "angle_from_the_leaving_atom": 108}, {"atoms": "Ta6–O8", "group": "OH", "length_ang": 1.923, "bond_order": 0.92, "charge": -0.82, "hydrogen_bonds_accepted": 0, "angle_from_the_leaving_atom": 110}, {"atoms": "Ta6–O9", "group": "OH", "length_ang": 1.923, "bond_order": 0.91, "charge": -0.82, "hydrogen_bonds_accepted": 0, "angle_from_the_leaving_atom": 110}], "highest_filled_eV": -11.182, "lowest_empty_eV": 0.544}, "etchant_with_its_waters": {"molecules": "H₃O⁺ + 3 H₂O", "highest_filled_eV": -12.24, "imaginary_modes_counted_as_real_per_cm": ["30i"]}}, "mechanism": "hydrolysis, in which the metal's uptake of water isn't counted as a step of its own", "lowest_path_found": [{"point": "the reactants' complex", "molecules": "Ta₂H₁₃O₁₁⁺", "free_energy_at_25_C_kJ_per_mol": {"ωB97M-V": -102.4, "PBE0-D3(BJ)": -72.7, "r²SCAN-D4": -96.8, "LC-ωPBE-D3(BJ)": -100.7, "ωB97M-V in C-PCM": -146.2}, "energy_without_thermal_terms_by_ωB97M-V_kJ_per_mol": -175.8, "centre": "Ta6", "centre's_charge": 1.99, "centre's_neighbours": [{"atoms": "Ta6–O5", "group": "O(Ta), which leaves", "length_ang": 1.903, "bond_order": 0.96, "charge": -0.77, "hydrogen_bonds_accepted": 0}, {"atoms": "Ta6–O7", "group": "OH", "length_ang": 1.934, "bond_order": 0.92, "charge": -0.8, "hydrogen_bonds_accepted": 0, "angle_from_the_leaving_atom": 97}, {"atoms": "Ta6–O8", "group": "OH₂", "length_ang": 2.293, "bond_order": 0.28, "charge": -0.7, "hydrogen_bonds_accepted": 0, "angle_from_the_leaving_atom": 173}, {"atoms": "Ta6–O9", "group": "OH", "length_ang": 2.032, "bond_order": 0.65, "charge": -0.84, "hydrogen_bonds_accepted": 1, "angle_from_the_leaving_atom": 94}, {"atoms": "Ta6–O10", "group": "OH", "length_ang": 1.951, "bond_order": 0.88, "charge": -0.81, "hydrogen_bonds_accepted": 0, "angle_from_the_leaving_atom": 103}, {"atoms": "Ta6–O11", "group": "OH", "length_ang": 1.999, "bond_order": 0.72, "charge": -0.82, "hydrogen_bonds_accepted": 1, "angle_from_the_leaving_atom": 93}]}, {"point": "saddle 1", "what": "Between the two ends of its descents, Ta6–O5 breaks.", "unstable_mode_per_cm": "98i", "that_mode_mostly_changes": ["O5–Ta6"], "free_energy_at_25_C_kJ_per_mol": {"ωB97M-V": -34.7, "PBE0-D3(BJ)": -10.0, "r²SCAN-D4": -27.6, "LC-ωPBE-D3(BJ)": -31.7, "ωB97M-V in C-PCM": -66.7}, "energy_without_thermal_terms_by_ωB97M-V_kJ_per_mol": -108.1, "centre": "Ta6", "centre's_charge": 1.96, "centre's_neighbours": [{"atoms": "Ta6–O5", "group": "OH(Ta), which leaves", "length_ang": 3.065, "bond_order": 0.04, "charge": -0.8, "hydrogen_bonds_accepted": 0}, {"atoms": "Ta6–O7", "group": "OH", "length_ang": 1.963, "bond_order": 0.81, "charge": -0.84, "hydrogen_bonds_accepted": 1, "angle_from_the_leaving_atom": 62}, {"atoms": "Ta6–O8", "group": "O", "length_ang": 1.749, "bond_order": 1.8, "charge": -0.75, "hydrogen_bonds_accepted": 0, "angle_from_the_leaving_atom": 174}, {"atoms": "Ta6–O9", "group": "OH₂", "length_ang": 2.26, "bond_order": 0.31, "charge": -0.69, "hydrogen_bonds_accepted": 0, "angle_from_the_leaving_atom": 83}, {"atoms": "Ta6–O10", "group": "OH", "length_ang": 1.986, "bond_order": 0.73, "charge": -0.81, "hydrogen_bonds_accepted": 1, "angle_from_the_leaving_atom": 75}, {"atoms": "Ta6–O11", "group": "OH", "length_ang": 1.97, "bond_order": 0.78, "charge": -0.79, "hydrogen_bonds_accepted": 1, "angle_from_the_leaving_atom": 79}]}, {"point": "the products' complex", "molecules": "TaH₈O₆⁺ + TaH₅O₅", "free_energy_at_25_C_kJ_per_mol": {"ωB97M-V": -44.4, "PBE0-D3(BJ)": -24.6, "r²SCAN-D4": -40.8, "LC-ωPBE-D3(BJ)": -43.0, "ωB97M-V in C-PCM": -71.5}, "energy_without_thermal_terms_by_ωB97M-V_kJ_per_mol": -119.4, "centre": "Ta6", "centre's_charge": 2.01, "centre's_neighbours": [{"atoms": "Ta6–O5", "group": "OH₂(Ta), which leaves", "length_ang": 6.26, "bond_order": 0, "charge": -0.69, "hydrogen_bonds_accepted": 0}, {"atoms": "Ta6–O7", "group": "OH₂", "length_ang": 2.241, "bond_order": 0.33, "charge": -0.71, "hydrogen_bonds_accepted": 0}, {"atoms": "Ta6–O8", "group": "OH", "length_ang": 1.94, "bond_order": 0.88, "charge": -0.83, "hydrogen_bonds_accepted": 0}, {"atoms": "Ta6–O9", "group": "OH", "length_ang": 1.929, "bond_order": 0.92, "charge": -0.81, "hydrogen_bonds_accepted": 0}, {"atoms": "Ta6–O10", "group": "OH", "length_ang": 1.996, "bond_order": 0.71, "charge": -0.83, "hydrogen_bonds_accepted": 1}, {"atoms": "Ta6–O11", "group": "O", "length_ang": 1.779, "bond_order": 1.58, "charge": -0.79, "hydrogen_bonds_accepted": 1}]}], "barrier": {"at_25_C_kJ_per_mol": {"ωB97M-V": 67.7, "PBE0-D3(BJ)": 62.7, "r²SCAN-D4": 69.2, "LC-ωPBE-D3(BJ)": 69.0, "ωB97M-V in C-PCM": 79.5}, "range_over_the_methods_kJ_per_mol": 16.8, "that_range_as_percent_of_ωB97M-V's_barrier": 25, "by_ωB97M-V_it_runs": "from the reactants' complex to saddle 1", "its_parts_by_ωB97M-V_kJ_per_mol": {"energy_in_a_vacuum": 80.7, "the_continuum": -13.0, "zero_point_energy": 0.5, "thermal_enthalpy": -1.7, "minus_T_times_entropy": 1.3}, "the_same_rise_by_the_structures'_B3LYP-D4_kJ_per_mol": 60.0}, "rates": [{"celsius": 25, "barrier_by_ωB97M-V_kJ_per_mol": 67.7, "log10_of_the_rate_per_second_with_1_mol_per_L_of_etchant": {"ωB97M-V": 0.9, "PBE0-D3(BJ)": 1.8, "r²SCAN-D4": 0.7, "LC-ωPBE-D3(BJ)": 0.7, "ωB97M-V in C-PCM": -1.1}}, {"celsius": 80, "barrier_by_ωB97M-V_kJ_per_mol": 68.3, "log10_of_the_rate_per_second_with_1_mol_per_L_of_etchant": {"ωB97M-V": 2.8, "PBE0-D3(BJ)": 3.5, "r²SCAN-D4": 2.6, "LC-ωPBE-D3(BJ)": 2.6, "ωB97M-V in C-PCM": 1.0}}, {"celsius": 160, "barrier_by_ωB97M-V_kJ_per_mol": 69.3, "log10_of_the_rate_per_second_with_1_mol_per_L_of_etchant": {"ωB97M-V": 4.6, "PBE0-D3(BJ)": 5.2, "r²SCAN-D4": 4.4, "LC-ωPBE-D3(BJ)": 4.4, "ωB97M-V in C-PCM": 3.2}}], "net_reaction": {"about": "That bond's reaction with the neutral reagent, between separate molecules in the continuum with no explicit water, each at 1 mol/L but for water, which is pure. Against eight measured equilibria, ωB97M-V's net reactions are 28 kJ/mol (109%) too favourable for the four in which HF replaces a borate's OH, and 6 (47%) off on average for the rest.", "smiles": "O + [O]=[Ta]([OH])([OH])[O][Ta](=[O])([OH])[OH] >> [O]=[Ta]([OH])([OH])[OH] + [O]=[Ta]([OH])([OH])[OH]", "free_energy_at_25_C_kJ_per_mol": {"ωB97M-V": 5.1, "PBE0-D3(BJ)": 6.6, "r²SCAN-D4": 5.2, "LC-ωPBE-D3(BJ)": 6.6, "CCSD(T)": 13.6, "ωB97M-V in C-PCM": 5.5}, "energy_without_thermal_terms_by_ωB97M-V_kJ_per_mol": 28.0}, "starts_in_the_search": 11075, "series": ["MO(OH)₂–OMO(OH)₂, in which what changes is the element M", "TaO(OH)₂–OTaO(OH)₂ with each etchant"], "structures_ang": {"the separate cluster": ["O -0.142 1.440 -2.378", "Ta -0.532 1.682 -0.681", "O -2.404 2.093 -0.513", "O 0.510 3.146 0.005", "O -0.118 0.062 0.274", "Ta 0.558 -1.716 0.570", "O 1.246 -2.305 -0.937", "O -0.866 -2.887 1.118", "O 1.922 -1.690 1.924", "H -3.028 2.115 -1.255", "H 1.171 3.635 -0.509", "H -1.169 -3.655 0.610", "H 2.852 -1.922 1.772"], "the reactants' complex": ["O 1.558 0.606 1.475", "Ta -0.569 0.691 2.107", "O -0.023 2.251 3.089", "O -0.124 -0.622 3.428", "O -0.775 -0.517 0.583", "Ta -0.231 -0.980 -1.180", "O -1.983 -1.475 -1.834", "O 0.459 -1.266 -3.348", "O 1.730 -0.572 -0.838", "O 0.273 -2.859 -1.018", "O -0.303 0.917 -1.806", "O -2.430 0.802 2.518", "O -0.711 2.165 0.466", "H 0.383 3.096 2.846", "H 0.762 -0.952 3.639", "H 0.064 -0.671 -4.007", "H 1.756 0.186 0.573", "H -2.298 -1.998 -2.584", "H -0.547 1.822 -0.468", "H 1.170 -3.218 -0.967", "H 0.382 1.325 -2.355", "H 2.097 1.407 1.564", "H -3.141 0.271 2.124", "H 0.365 -2.166 -3.704", "H 2.406 -1.265 -0.855", "H -0.271 3.025 0.553"], "saddle 1": ["O -2.500 2.198 -1.435", "Ta -0.659 1.822 -1.031", "O -0.311 3.373 0.043", "O -0.037 2.499 -2.724", "O -1.091 0.593 0.400", "Ta 0.438 -1.952 1.164", "O -1.522 -1.972 1.277", "O 1.145 -3.479 1.638", "O 0.125 -1.176 3.264", "O 1.789 -0.498 1.247", "O 0.454 -2.086 -0.801", "O 1.464 1.315 -0.596", "O -0.557 -0.087 -2.123", "H -0.170 -0.890 -1.645", "H 0.184 2.142 -3.595", "H -0.512 -1.642 3.831", "H 0.907 -0.986 3.809", "H -2.018 -2.804 1.311", "H 0.552 3.667 0.372", "H 1.644 0.626 0.120", "H -3.229 1.910 -0.863", "H 1.064 -2.672 -1.274", "H 2.695 -0.689 1.534", "H -1.657 -0.197 0.471", "H -0.205 -0.095 -3.027", "H 2.007 1.079 -1.365"], "the products' complex": ["O 0.686 -1.202 -1.085", "Ta -1.383 -1.441 -0.306", "O -1.687 -2.284 -2.002", "O -1.747 0.344 -0.729", "O -0.613 -3.530 0.154", "Ta 1.463 2.376 0.169", "O 0.268 1.440 1.817", "O 2.236 3.399 1.624", "O 2.249 3.416 -1.252", "O -0.393 2.573 -0.537", "O 2.126 0.748 -0.100", "O -0.448 -1.078 1.380", "O -3.087 -1.919 0.450", "H -3.398 -1.637 1.324", "H -0.060 0.506 1.663", "H -0.028 -3.709 0.909", "H 2.633 3.055 -2.065", "H -0.467 1.947 2.198", "H -0.501 3.123 -1.329", "H -1.244 1.215 -0.668", "H 0.787 -1.184 -2.050", "H 1.261 -0.462 -0.708", "H 2.636 2.996 2.411", "H -0.307 -4.095 -0.575", "H -1.256 -3.014 -2.470", "H 0.276 -1.582 1.779"]}, "run_times": ["search by a learned potential (OrbMol-v2) plus a model of solvation (26 atoms): 736 s on 32 vCPUs (Intel Xeon).", "convergence of saddles, with the descents to their ends, by B3LYP-D4 in C-PCM water, in PySCF, 2 runs (26 atoms): 905 to 1,672 s each on 16 vCPUs (AMD EPYC, Intel Xeon).", "relaxation of the lowest candidates by B3LYP-D4 in C-PCM water, in PySCF, 4 runs (26 atoms): 383 to 767 s each on 16 vCPUs (AMD EPYC, Intel Xeon).", "search by a learned potential (OrbMol-v2) plus a model of solvation, 5 runs (13 to 26 atoms): 116 to 926 s each on 16 vCPUs (AMD EPYC, Intel Xeon).", "vibrations by B3LYP-D4 in C-PCM water, in PySCF, 3 runs (26 atoms): 721 to 1,006 s each on 32 vCPUs (AMD EPYC).", "def2-TZVPD single points in PySCF, in four functionals in SMD water, and in ωB97M-V also in C-PCM and a vacuum, 5 runs (26 atoms): 803 to 1,165 s each on 8 vCPUs (AMD EPYC, Intel Xeon).", "relaxation of the lowest candidates by B3LYP-D4 in C-PCM water, in PySCF (13 atoms): 449 s on 8 vCPUs (AMD EPYC).", "vibrations by B3LYP-D4 in C-PCM water, in PySCF (13 atoms): 232 s on 16 vCPUs (AMD EPYC).", "relaxation of the lowest candidates by B3LYP-D4 in C-PCM water, in PySCF, 3 runs (3 to 13 atoms): 17 to 107 s each on 4 vCPUs (AMD EPYC).", "vibrations by B3LYP-D4 in C-PCM water, in PySCF, 3 runs (3 to 13 atoms): 7 to 149 s each on 4 vCPUs (AMD EPYC, Intel Xeon).", "search by a learned potential (OrbMol-v2) plus a model of solvation, 2 runs (3 to 8 atoms): 10 to 170 s each on 4 vCPUs (AMD EPYC).", "def2-TZVPD single points in PySCF, in four functionals in SMD water, and in ωB97M-V also in C-PCM and a vacuum, 4 runs (3 to 13 atoms): 18 to 359 s each on 4 vCPUs (AMD EPYC)."]}